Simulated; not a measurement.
{"formula": "BaLa2Ta2N6", "space_group": "I4/mmm", "property": "surface energy and work function", "of": {"face": "(0 0 1)", "termination": "half a plane of Ba, with 2 N at 2.03 Å beneath it as cut"}, "method": {"name": "r²SCAN on a slab", "program": "dft", "known_error": "In our r²SCAN tests, work functions were 0.2 eV too low on average and up to 0.7 (37 faces of 16 crystals), and five elements' mean surface energies within 21% of measurement; compounds' are untested."}, "notes": ["Those differ slightly, which adds to the error of any difference between the runs, and can by itself fail a check.", "The surface stress is rough: in our test on one face of a metal, it went from 0.8 to 1.9 N/m with the mesh and the thickness.", "The cut leaves half of one plane on each side, and a face that ends in a whole plane can have very different values.", "The cut breaks 23.8 Ba–N (2.89 Å) bonds per nm², for the two new faces together.", "The slab is bare and stoichiometric. A learned potential (PET-OMat) chose its cut and starting positions, from which r²SCAN relaxed it. A reconstruction may have been missed, and no other thickness was tried.", "The values leave out spin–orbit coupling."], "caution": "Some of these results are doubtful; see the notes after them.", "structure": {"cell": {"a": 4.103, "c": 21.107}, "sites": [["Ba", "2a", 0, 0, 0], ["La", "4e", 0, 0, 0.1812], ["Ta", "4e", 0, 0, 0.3895], ["N", "4e", 0, 0, 0.2997], ["N", "8g", 0, 0.5, 0.0963]], "relaxed_in": "r²SCAN", "starting_structure": "a calculated one, made by putting other elements into a structure from the Materials Project or the Crystallography Open Database and relaxing it with the learned potential PET-OMat", "slab": {"atoms": 22, "thickness_A": 10.6, "surface_cell": {"a": 5.8, "b": 5.8, "gamma": 90.0}}}, "values": {"surface_energy_J_per_m2": 0.9, "work_function_eV": 0.98, "tensile_surface_stress_averaged_over_directions_N_per_m": 0.4, "outer_atoms_move_out_from_slab_middle_A": {"Ba": -0.38}}, "ground_state": {"method": "r²SCAN", "program": "dft", "energy_above_hull_meV_per_atom": 25, "magnetic_order": "none"}, "notes_on_the_results": {"notes": ["The slab has a gap of 0.13 eV, at whose middle the Fermi level is taken.", "A work function as low as this is doubtful, and the real one is probably higher.", "The remaining notes are on the crystal's structure and ground state.", "The ground state's bands, in r²SCAN, touch or overlap only slightly, and that functional can close a real gap."]}, "run_times": {"this_property": ["The learned potential PET-OMat, first guess at the structure, which DFT may not use (11 atoms): 15 s on 4 vCPUs (AMD EPYC).", "The learned potential PET-OMat, screening and relaxations of candidate slabs, 3 runs (at most 112 atoms): from 70 s (1 face) to 5.5 min (12 faces) on 16 vCPUs, summing to 8.4 min.", "r²SCAN relaxation in a fixed cell, 2 runs (cell with vacuum): 65 s (22 atoms, 49 k-points, 6 steps) and 98 s (33 atoms, 27 k-points, 7 steps) on 4 vCPUs.", "r²SCAN single point (22 atoms, 100 k-points, cell with vacuum): 3.0 min on 4 vCPUs (Intel Xeon 6975P-C).", "r²SCAN single point (22 atoms, 700 k-points): 4 s on one H100 GPU.", "r²SCAN single point, 3 runs: from 2.1 min (11 atoms, 1,190 k-points) to 3.6 min (11 atoms, 1,330 k-points) on 4 vCPUs, summing to 8.0 min.", "r²SCAN single point with band energies (22 atoms, 100 k-points, bands at 28 k-points, cell with vacuum): 41 s on 16 vCPUs (AMD EPYC).", "r²SCAN relaxation in a fixed cell, 2 runs (cell with vacuum, 6 steps): 51 s (33 atoms, 36 k-points) and 68 s (66 atoms, 20 k-points) on 16 vCPUs (AMD EPYC).", "r²SCAN single point, 3 runs: from 38 s (33 atoms, 70 k-points, cell with vacuum) to 64 s (66 atoms, 35 k-points, cell with vacuum) on 16 vCPUs (AMD EPYC), summing to 2.8 min.", "r²SCAN single point with band energies, 3 runs (cell with vacuum): from 65 s (33 atoms, 70 k-points, bands at 24 k-points) to 2.0 min (66 atoms, 35 k-points, bands at 17 k-points) on 16 vCPUs (AMD EPYC), summing to 4.2 min.", "Together these used 5.8 vCPU-hours and 4 s of an H100.", "These runs were for 4 cuts of its faces together."]}}